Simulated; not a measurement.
{"formula": "SrMgCr2O8", "space_group": "P-3m1", "property": "phonon spectrum", "method": {"name": "harmonic phonons by finite displacements in r²SCAN", "program": "Our DFT code for the forces and phonopy 4.13 for the dynamical matrices, with our own scripts for the force constants, their interpolation and the sums", "known_error": "In our tests of r²SCAN, 11 of 136 crystals with a measured structure had an imaginary mode, and in 7 crystals whose lowest mode was at 20i to 73i cm⁻¹, VASP's lay within 9 cm⁻¹ of it. Those tests had phonopy's usual interpolation, and not this one, which hasn't been tested against measurement. It's least sure for the softest sound waves, which it can make too stiff or too soft, above all in layers, chains or molecules."}, "notes": ["The force constants are from frozen waves at 4 distinct wavevectors, on a superlattice that is at least 10 Å across.", "The LO–TO splitting is from Born charges and ε∞ found by perturbation theory in our DFT code with r²SCAN.", "The optical frequencies at Γ are without the shift of the longitudinal modes.", "The zone's boundary is listed only where a wave doubles the cell.", "A negative frequency is an imaginary one.", "The remaining notes are on the crystal's structure and ground state.", "In a chromate or an alkali metal's vanadate, the gap in r²SCAN can be too wide, as four were by 15 to 23% in our tests."], "caution": "Some of these results are doubtful; see the notes after them.", "structure": {"cell": {"a": 5.418, "c": 6.842}, "sites": [["Sr", "1a", 0, 0, 0], ["Mg", "1b", 0, 0, 0.5], ["Cr", "2d", "1/3", "2/3", 0.2312], ["O", "2d", "1/3", "2/3", 0.9947], ["O", "6i", 0.1671, 0.8329, 0.3063]], "relaxed_in": "r²SCAN", "starting_structure": "a calculated one from the Alexandria database"}, "values": {"has_imaginary_modes": true, "most_imaginary_frequency_cm-1": -61, "most_imaginary_at": "A", "highest_frequency_cm-1": 1041, "optical_frequencies_at_gamma_cm-1": [-42, -42, 54, 101, 110, 110, 150, 150, 153, 153, 175, 180, 280, 280, 364, 364, 374, 374, 376, 428, 428, 430, 432, 432, 432, 908, 908, 929, 929, 955, 956, 966, 997], "highest_longitudinal_frequency_at_gamma_cm-1": 1027, "frequencies_at_zone_boundary_cm-1": {"A": [-61, -61, 57, 79, 79, 99, 99, 100, 112, 126, 133, 133, 156, 156, 204, 288, 288, 363, 363, 375, 375, 378, 412, 412, 428, 445, 445, 483, 904, 904, 933, 933, 956, 960, 998, 1017], "L": [-58, 49, 68, 90, 112, 125, 129, 131, 147, 150, 156, 184, 202, 203, 213, 280, 315, 330, 342, 343, 357, 381, 403, 411, 426, 426, 435, 456, 907, 932, 943, 947, 960, 964, 983, 1030], "M": [-35, 19, 63, 77, 92, 99, 136, 136, 157, 158, 159, 184, 200, 208, 216, 288, 309, 332, 340, 341, 360, 392, 406, 407, 416, 441, 443, 447, 909, 931, 941, 946, 957, 961, 980, 1041]}, "dispersion_cm-1": {"(ζ, 0, 0)": {"ζ = 0": [-42, -26, 0, 0, 0, 54, 101, 110, 110, 150, 150, 153, 173, 175, 180, 280, 345, 364, 371, 374, 374, 376, 428, 428, 430, 432, 432, 433, 908, 908, 929, 955, 956, 966, 997, 1027], "ζ = 1/4*": [-34, 40, 45, 47, 89, 97, 117, 135, 139, 147, 152, 169, 170, 174, 192, 284, 336, 351, 354, 361, 364, 388, 413, 414, 423, 432, 439, 447, 909, 922, 930, 952, 959, 967, 982, 1036], "ζ = 1/2": [-35, 19, 63, 77, 92, 99, 136, 136, 157, 158, 159, 184, 200, 208, 216, 288, 309, 332, 340, 341, 360, 392, 406, 407, 416, 441, 443, 447, 909, 931, 941, 946, 957, 961, 980, 1041]}, "(ζ, ζ, 0)": {"ζ = 0": [-42, -26, 0, 0, 0, 54, 101, 110, 110, 150, 150, 153, 173, 175, 180, 280, 345, 364, 371, 374, 374, 376, 428, 428, 430, 432, 432, 433, 908, 908, 929, 955, 956, 966, 997, 1027], "ζ = 1/3*": [-11, -11, 17, 119, 127, 127, 137, 137, 161, 170, 170, 180, 189, 195, 195, 299, 299, 330, 351, 351, 353, 364, 405, 405, 434, 434, 438, 447, 926, 926, 944, 944, 964, 964, 964, 1040], "ζ = 1/2": [-35, 19, 63, 77, 92, 99, 136, 136, 157, 158, 159, 184, 200, 208, 216, 288, 309, 332, 340, 341, 360, 392, 406, 407, 416, 441, 443, 447, 909, 931, 941, 946, 957, 961, 980, 1041]}, "(0, 0, ζ)": {"ζ = 0": [-42, -42, 0, 0, 0, 54, 101, 110, 110, 150, 150, 153, 153, 180, 192, 280, 280, 364, 364, 374, 374, 383, 428, 428, 430, 432, 432, 479, 908, 908, 929, 929, 955, 961, 997, 1018], "ζ = 1/4*": [-52, -52, 43, 43, 56, 63, 101, 115, 115, 135, 135, 157, 157, 160, 200, 284, 284, 364, 364, 375, 375, 381, 418, 418, 429, 441, 441, 481, 906, 906, 931, 931, 956, 960, 998, 1017], "ζ = 1/2": [-61, -61, 57, 79, 79, 99, 99, 100, 112, 126, 133, 133, 156, 156, 204, 288, 288, 363, 363, 375, 375, 378, 412, 412, 428, 445, 445, 483, 904, 904, 933, 933, 956, 960, 998, 1017]}}, "density_of_states": {"bin_width_cm-1": 100, "percent_of_modes": [9, 27, 5, 17, 17, 0, 0, 0, 0, 19, 3], "percent_imaginary": 3.0}, "mean_frequency_cm-1": null, "zero_point_energy_meV_per_atom": null, "vibrational_entropy_J_per_K_mol_atoms": null, "isochoric_heat_capacity_J_per_K_mol_atoms": null}, "ground_state": {"method": "r²SCAN", "program": "our DFT code", "energy_above_hull_meV_per_atom": 22, "magnetic_order": "none"}, "notes_on_the_results": {"notes": ["For the interpolation, each force constant, apart from the dipoles' part, which is summed by Ewald's method, is shared among its pair's periodic images, with weights that fall as the seventh power of their distance, and the shares are then adjusted to meet Born and Huang's conditions of rotational invariance and zero stress. That leaves the modes at the superlattice's own wavevectors as they were calculated.", "There are imaginary modes at 4 of the 4 wavevectors that were calculated. The lowest calculated mode is 61i cm⁻¹ at A. It has 58% of its kinetic energy on Sr and 40% on O, and moves the atoms mostly perpendicular to c. Sr moves furthest. So the crystal would distort at 0 K, unless zero-point motion prevents it. Heat can make such a structure stable, which harmonic phonons can't show.", "The sums over the modes don't count as values, since they need every mode to be real. With every imaginary mode, which is 3.0% of all, taken as a real one of the same size, the sums over the zone give a mean frequency of 402 cm⁻¹, a zero-point energy of 74.9 meV per atom, and at 298 K an entropy of 22.3 and a heat capacity of 18.1 J/(K·mol of atoms). The lowest gap in the spectrum runs from 216 to 280 cm⁻¹.", "The dispersion's lines are in the reciprocal axes of the conventional cell, and run from Γ up to the wave that doubles the primitive cell. A point with * is interpolated, which is least sure for the lowest branches, and can make a real mode imaginary, or an imaginary one real. At ζ = 0 the longitudinal modes have their shift for that direction."]}, "run_times": {"this_property": ["Our DFT code, r²SCAN single point, 13 runs (12 atoms, 144 k-points): 9 to 28 s each on 4 vCPUs, summing to 5.2 min.", "Our DFT code, r²SCAN single point, 29 runs (24 atoms, 72 k-points): 11 to 19 s each on 16 vCPUs (AMD EPYC), summing to 7.4 min.", "Our DFT code, r²SCAN DFPT permittivity and Born charges with their ground state (12 atoms, 100 k-points, further k-points of its own for the field's response): 8 s on 16 vCPUs (AMD EPYC).", "phonopy, phonon spectrum and thermal properties from given force constants (12 atoms): 7 s on 4 vCPUs (Intel Xeon).", "phonopy, phonon spectrum and thermal properties from given force constants (12 atoms): 27 s on 1 vCPU (Intel Xeon).", "phonopy, phonon density of states from given force constants (12 atoms): 10 s on 1 vCPU (Intel Xeon).", "phonopy, phonon dispersion from given force constants (12 atoms): 1 s on 1 vCPU (Intel Xeon).", "Together these used 2.4 vCPU-hours."]}}